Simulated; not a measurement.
{"formula": "BaLa3Cr3TiO12", "space_group": "Pmmm", "property": "dielectric response", "method": {"name": "r²SCAN+U (U = 1 eV on Cr and 1.4 eV on Ti) finite displacements for the vibrations and the Born charges, by forces and Berry phases, and HSE06 perturbation theory for the electronic permittivity, at 0 K, in its magnetic order", "program": "dft", "known_error": "In our tests of this method on magnetic insulators in which HSE06 gave a value, most of them with a U, the electronic permittivity was typically 5% from the measured one (12 crystals, whose mean errors reached 10%), and the static one typically 7% (15, many measured at room temperature, whose mean errors reached 21%)."}, "notes": ["Perturbation theory here doesn't take r²SCAN with spin, so the electronic permittivity is HSE06's, on the same structure.", "The indices and the reflectance, at normal incidence, hold well below the gap and above the vibrations, and the polarisability is by Clausius and Mossotti's relation. A single permittivity is a mean over directions, and the single index and the reflectance follow from the mean electronic permittivity. The principal indices are listed lowest first, and the birefringence is their spread.", "Tensors have x along a and y in the plane of a and b, and a Born tensor is that of the atom at its site's listed position, with a row for each direction of the field. An element's sites are numbered in the structure's order.", "The listed frequencies are harmonic, at Γ and transverse, with each degenerate set given once, and a negative one is imaginary. Stability away from Γ wasn't calculated.", "The remaining notes are on the crystal's structure and ground state.", "In our tests on oxides, the gap in r²SCAN with a U missed measured ones by 0.5 eV on average, and was about as often too wide as too narrow.", "r²SCAN+U can choose the wrong magnetic order, or give one to a crystal that really has none."], "values": {"static_permittivity": null, "electronic_permittivity": 5.19, "ionic_permittivity": null, "refractive_index": 2.28, "principal_refractive_indices": [2.271, 2.273, 2.291], "birefringence": 0.02, "reflectance_below_the_gap": 0.152, "electronic_polarisability_Å3_per_formula_unit": 33.2, "static_permittivity_tensor": null, "electronic_permittivity_tensor": [[5.17, 0, 0], [0, 5.16, 0], [0, 0, 5.25]], "born_charges_e": [{"site": "Ba", "mean": 2.87, "tensor": [[2.79, 0, 0], [0, 3.08, 0], [0, 0, 2.73]]}, {"site": "La1", "mean": 4.48, "tensor": [[4.38, 0, 0], [0, 4.37, 0], [0, 0, 4.7]]}, {"site": "La2", "mean": 4.43, "tensor": [[4.53, 0, 0], [0, 4.25, 0], [0, 0, 4.52]]}, {"site": "Cr1", "mean": 3.54, "tensor": [[3.49, 0, 0], [0, 3.62, 0], [0, 0, 3.51]]}, {"site": "Cr2", "mean": 3.56, "tensor": [[3.6, 0, 0], [0, 3.7, 0], [0, 0, 3.38]]}, {"site": "Ti", "mean": 6.37, "tensor": [[6.44, 0, 0], [0, 5.75, 0], [0, 0, 6.91]]}, {"site": "O1", "mean": -3.11, "tensor": [[-5.15, 0, 0], [0, -1.97, 0], [0, 0, -2.21]]}, {"site": "O2", "mean": -2.68, "tensor": [[-3.62, 0, 0], [0, -2.1, 0], [0, 0, -2.31]]}, {"site": "O3", "mean": -2.66, "tensor": [[-3.71, 0, 0], [0, -2.19, 0], [0, 0, -2.1]]}, {"site": "O4", "mean": -2.71, "tensor": [[-2.2, 0, 0], [0, -3.0, -0.76], [0, -0.8, -2.93]]}, {"site": "O5", "mean": -2.82, "tensor": [[-2.1, 0, 0], [0, -3.06, 1.18], [0, 1.04, -3.31]]}], "infrared_active_frequencies_cm-1": [61, 71, 73, 86, 89, 102, 117, 130, 133, 169, 181, 220, 222, 232, 242, 257, 273, 290, 297, 334, 350, 352, 355, 390, 429, 429, 486, 534, 546, 587, 591, 611, 633, 757], "permittivity_that_each_adds": null, "other_optical_frequencies_cm-1": [-117, 63, 74, 140, 168, 168, 230, 250, 259, 269, 278, 296, 313, 339, 356, 380, 458, 479, 581, 592, 648, 747, 773], "highest_polar_longitudinal_frequency_cm-1": 760}, "structure": {"cell": {"a": 3.905, "b": 5.549, "c": 11.009}, "sites": [["Ba", "1a", 0, 0, 0], ["La", "1c", 0, 0, 0.5], ["La", "2r", 0, 0.5, 0.2565], ["Cr", "1h", 0.5, 0.5, 0.5], ["Cr", "2s", 0.5, 0, 0.2521], ["Ti", "1f", 0.5, 0.5, 0], ["O", "1e", 0, 0.5, 0], ["O", "1g", 0, 0.5, 0.5], ["O", "2q", 0, 0, 0.2608], ["O", "4v", 0.5, 0.2508, 0.376], ["O", "4v", 0.5, 0.2628, 0.1303]], "relaxed_in": "r²SCAN+U (U = 1 eV on Cr and 1.4 eV on Ti)", "starting_structure": "a calculated one from the Materials Project"}, "ground_state": {"method": "r²SCAN+U", "program": "dft", "energy_above_hull_meV_per_atom": 26, "magnetic_order": "antiferromagnetic"}, "notes_on_the_results": {"notes": ["The static permittivity is too unsure to count as a result. A vibration at Γ is imaginary, at 117i cm⁻¹, so in r²SCAN+U the crystal would distort, unless zero-point motion or heat holds it. The ions' response holds only at a minimum. Moving the atoms along the vibration at 117i cm⁻¹ would lower the space group to P2/m. As calculated, the static permittivity would be 64.3 along a, 61.4 along b and 59.7 along c, with a mean of 61.8.", "The lowest optical vibration's kinetic energy is 99% O, and the highest one's 98% O.", "By site, the lowest vibration's kinetic energy is 80% O4 and 19% O5.", "The structure's symmetry forbids piezoelectricity.", "For comparison, the crystal was relaxed again and calculated wholly in PBEsol, with a U of 2.8 eV on Cr. Its volume there is 2.0% smaller. Its gap on the k-mesh is then 1.98 eV. That gives a mean electronic permittivity of 6.50 and no firm static one, with the lowest vibration at 128i cm⁻¹. That relaxation, and any run in PBEsol with phonons or Berry phases, count in this record's times, but not in its values."]}, "run_times": {"this_property": ["r²SCAN+U finite-difference Γ-point phonons with their ground state (40 atoms, 32 k-points, spin-polarised): 31 min on 16 vCPUs (Intel Xeon).", "r²SCAN+U single point with Berry-phase polarisation, 30 runs (40 atoms, 96 k-points, spin-polarised): 47 s to 3.8 min each on 16 vCPUs, summing to 70 min.", "HSE06 single point (40 atoms, 12 k-points, spin-polarised): 2.5 min on 16 vCPUs (Intel Xeon).", "HSE06 DFPT permittivity and Born charges with their ground state (40 atoms, 12 k-points, further k-points of its own for the field's response, spin-polarised): 25 min on 32 vCPUs (Intel Xeon).", "PBEsol+U single point (40 atoms, 18 k-points, spin-polarised): 31 s on 4 vCPUs (AMD EPYC).", "PBEsol+U single point (40 atoms, 105 k-points, spin-polarised): 24 s on 16 vCPUs (AMD EPYC).", "PBEsol+U relaxation (40 atoms, 18 k-points, spin-polarised, 7 steps): 19 s on 16 vCPUs (AMD EPYC).", "PBEsol+U single point with band energies, 2 runs (40 atoms, 105 k-points, spin-polarised): 32 s (bands at 16 k-points) and 47 s (bands at 48 k-points) on 16 vCPUs (AMD EPYC).", "PBEsol+U DFPT Γ-point phonons, permittivity and Born charges with their ground state (40 atoms, 32 k-points, further k-points of its own for the field's response, spin-polarised): 11 min on 16 vCPUs (Intel Xeon).", "Together these used 45 vCPU-hours."]}}